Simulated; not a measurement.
{"formula": "IrPd2Sb6", "space_group": "P-31m", "property": "optical response and colour of a metal", "method": {"name": "r²SCAN", "program": "dft", "known_error": "In our tests on 21 metals, its reflectance near 633 nm missed the measured one by 4 percentage points in the median, but by 19 to 28 in copper, TiN and AuAl₂, and in an earlier test by 38 in VN."}, "notes": ["The spectrum is that of independent particles, without local fields or spin–orbit coupling. The free electrons' damping isn't calculated, but taken as 0.1 eV. The transitions between bands are smeared by 0.1 eV, and their lifetimes, which would smooth peaks and dips, are left out.", "A reflectance is a flat surface's at normal incidence, and the colour is that of its mirror reflection in daylight. They and ε are means over polarisations. The film is free-standing and has that mean ε, and the sunlight is AM1.5G. The sphere is far smaller than the wavelength, and a value for a range is a mean over photon energy.", "The lowest plasmon is taken as the first energy at which ε₁ rises through zero with an ε₂ under 2, or under 5 if that zero is sharp. The strongest peak of energy loss can lie far higher. Over 8 eV ε₁ often grazes zero, so the plasmon can be many eV wide, and another zero could have counted. Its energy hasn't been tested against measurement."], "values": {"unscreened_plasma_energy_of_free_electrons_eV": 3.53, "least_unscreened_plasma_energy_over_polarisations_eV": 3.3, "polarisation_of_plasmon_and_onset": "along c", "lowest_plasmon_eV": 16.2, "interband_onset_eV": null, "reflectance_percent": {"450 nm": 62, "550 nm": 62, "633 nm": 60, "650 nm": 59}, "permittivity_at_633_nm": {"ε1": 5.1, "ε2": 34}, "interband_ε2": {"0.5 eV": 45, "0.75 eV": 28, "1 eV": 24, "1.25 eV": 26, "1.5 eV": 37, "2 eV": 34, "3 eV": 18, "5 eV": 6.6}, "colour_CIELAB": {"L*": 83, "a*": 0, "b*": 0, "C*": 0}, "sunlight_absorbed_by_an_opaque_piece_percent": 41, "daylight_through_a_10_nm_film_percent": 13, "width_of_hyperbolic_range_eV": 0.0, "absorption_of_a_small_sphere_in_water_um2_per_um3": {"400 to 700 nm": 10, "700 to 1350 nm": 3.4}, "mean_interband_ε2_from_800_to_2500_nm": 30}, "structure": {"cell": {"a": 6.831, "c": 5.235}, "sites": [["Ir", "1a", 0, 0, 0], ["Pd", "2d", "1/3", "2/3", 0.5], ["Sb", "6k", 0.352, 0, 0.2205]], "relaxed_in": "r²SCAN", "starting_structure": "a calculated one from the Alexandria database"}, "ground_state": {"method": "r²SCAN", "program": "dft", "energy_above_hull_meV_per_atom": 107, "magnetic_order": "none"}, "notes_on_the_results": {"notes": ["The free electrons' plasma energy is 3.53 eV (3.3 across c and 4.0 along c). The plasmon is given for light polarised along c, where the crystal conducts best. That polarisation's ε₁ first rises through zero at 0.87 eV, but with an ε₂ of 29 that is too damped to count as a plasmon. The lowest zero that is sharp, or has little loss, is the plasmon at 16.20 eV.", "Up to 8 eV, the mean ε₂ of the transitions between bands has a local peak of 38 at 1.6 eV. For light polarised along c, the ε₂ of the transitions between bands is already over 1 at 0.3 eV, the lowest energy that is looked at, so no onset is given. A clear window, in which it stays under 1 just above the plasmon, is looked for only where the plasmon lies under 5 eV.", "At 633 nm, depending on the polarisation, it reflects 62% across c and 56% along c, a contrast of 6 points.", "The absorption of a small sphere of it in water has no strong, clear peak between 0.5 and 5 eV, but rises to 83 μm² per μm³ by 5 eV. The sphere's plasmon needs ε₁ near −3.5 and a small ε₂.", "From 2.07 eV to 2.24 eV, ε₁ is negative for one polarisation and positive for another, and that is the widest of several such stretches. But to count as hyperbolic it has to be larger in size than ε₂ in both, and no such range is 0.05 eV wide. Within that stretch it comes nearest at 2.14 eV, where ε is −3.3 + 35i across c and 3.0 + 30i along c."]}, "run_times": {"this_property": ["r²SCAN single point with independent-particle optics (9 atoms, 324 k-points, 148 bands, k·p interpolation between the k-points): 91 s on 4 vCPUs (Intel Xeon)."]}}